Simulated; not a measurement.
{"formula": "Ag2GaBS4", "space_group": "I-4", "property": "dielectric response", "method": {"name": "r²SCAN perturbation theory, at 0 K", "program": "dft"}, "notes": ["The indices and the reflectance, at normal incidence, hold well below the gap and above the vibrations, and the polarisability is by Clausius and Mossotti's relation. A single permittivity is a mean over directions, and the single index and the reflectance follow from the mean electronic permittivity. The principal indices are listed lowest first, and the birefringence is their spread.", "Tensors have x along a and y in the plane of a and b, and a Born tensor is that of the atom at its site's listed position, with a row for each direction of the field. An element's sites are numbered in the structure's order.", "The listed frequencies are harmonic, at Γ and transverse, with each degenerate set given once. Stability away from Γ wasn't calculated.", "The static permittivity is for a cell that keeps its shape, so it leaves out any part from a piezoelectric strain.", "The remaining notes are on the crystal's structure and ground state.", "r²SCAN puts Cu's and Ag's filled d levels too high, so such a compound's gap is typically 0.6 to 1.1 eV too narrow, and can close."], "caution": "Some of these results are doubtful; see the notes after them.", "structure": {"cell": {"a": 5.611, "c": 9.543}, "sites": [["Ag", "2a", 0, 0, 0], ["Ag", "2c", 0, 0.5, 0.25], ["Ga", "2b", 0, 0, 0.5], ["B", "2d", 0, 0.5, 0.75], ["S", "8g", 0.1853, 0.2802, 0.637]], "relaxed_in": "r²SCAN", "starting_structure": "a calculated one from the Alexandria database"}, "values": {"static_permittivity": 9.37, "electronic_permittivity": 6.66, "ionic_permittivity": 2.71, "refractive_index": 2.58, "principal_refractive_indices": [2.526, 2.609, 2.609], "birefringence": 0.083, "reflectance_below_the_gap": 0.195, "electronic_polarisability_Å3_per_formula_unit": 23.4, "static_permittivity_tensor": [[9.55, 0, 0], [0, 9.55, 0], [0, 0, 9.03]], "electronic_permittivity_tensor": [[6.8, 0, 0], [0, 6.8, 0], [0, 0, 6.38]], "born_charges_e": [{"site": "Ag1", "mean": 1.0, "tensor": [[1.04, -0.1, 0], [0.1, 1.04, 0], [0, 0, 0.9]]}, {"site": "Ag2", "mean": 1.11, "tensor": [[1.27, 0.03, 0], [-0.03, 1.27, 0], [0, 0, 0.79]]}, {"site": "Ga", "mean": 2.83, "tensor": [[2.79, -0.15, 0], [0.15, 2.79, 0], [0, 0, 2.92]]}, {"site": "B", "mean": 2.02, "tensor": [[2.07, 0.28, 0], [-0.28, 2.07, 0], [0, 0, 1.92]]}, {"site": "S", "mean": -1.74, "tensor": [[-1.58, 0.19, 0.22], [0.22, -2.0, -0.73], [0.2, -0.59, -1.63]]}], "infrared_active_frequencies_cm-1": [34, 60, 81, 114, 194, 212, 254, 316, 370, 373, 574, 603], "permittivity_that_each_adds": [0.04, 0.05, 0.0, 0.2, 0.74, 0.58, 0.28, 0.01, 0.07, 0.19, 0.18, 0.39], "other_optical_frequencies_cm-1": [263, 303, 407], "highest_polar_longitudinal_frequency_cm-1": 629}, "ground_state": {"method": "r²SCAN", "program": "dft", "energy_above_hull_meV_per_atom": 20, "magnetic_order": "none"}, "notes_on_the_results": {"notes": ["The k-mesh may be coarse for the vibrations. It wasn't refined further, since a small error in their forces would change the static permittivity by under 4%.", "Of the 2.71 that the ions add to the mean permittivity, 0.74 comes from the vibration at 194 cm⁻¹ (kinetic energy 66% S, 17% Ga and 13% Ag), 0.58 from that at 212 cm⁻¹ (60% S and 33% Ga) and 0.39 from that at 603 cm⁻¹ (86% B and 14% S). The lowest vibration that adds 0.1 or more is at 114 cm⁻¹ (48% Ag, 32% Ga and 19% S), and adds 0.20. The polar vibrations' mean frequency, weighted by what each adds and taken over inverse squares, is 217 cm⁻¹. That leaves out those under 114 cm⁻¹, which together add only 0.09.", "The lowest optical vibration's kinetic energy is 81% Ag and 14% S, and the highest one's 86% B and 14% S."], "on_the_method": {"known_error": "In our tests against measurements, in r²SCAN, electronic permittivities over 5, in transition metals' compounds, were typically 16% too high (12 crystals), and static ones under 20 in those compounds were 13% off (10, mostly measured at room temperature)."}}, "run_times": {"this_property": ["r²SCAN DFPT Γ-point phonons, permittivity and Born charges with their ground state (8 atoms, 5×5×5 k-mesh, further k-points of its own for the field's response): 21 s on 16 vCPUs (AMD EPYC)."]}}